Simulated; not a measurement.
{"formula": "Sc4SbTe3", "space_group": "I4/mmm", "property": "surface energy and work function", "of": {"face": "(1 0 1)", "terminations": ["ScTe, with ScTe at 1.33 Å and ScSb at 2.62 Å beneath it as cut", "ScTe, with ScSb at 1.29 Å beneath it as cut"]}, "method": {"name": "r²SCAN+rVV10 on a slab", "program": "dft", "known_error": "In our r²SCAN tests, work functions were 0.2 eV too low on average and up to 0.7 (37 faces of 16 crystals), and five elements' mean surface energies within 21% of measurement; compounds' are untested."}, "notes": ["The surface stress is rough: in our test on one face of a metal, it went from 0.8 to 1.9 N/m with the mesh and the thickness.", "The cut breaks 13.0 Sc–Te (2.93 to 3.03 Å) and 2.6 Sc–Sb (2.93 Å) bonds per nm², for the two new faces together.", "The slab's two sides differ, so its energy and stress are their means, and any pair of numbers is in the order of the terminations.", "The slab is bare and stoichiometric. A learned potential (PET-OMat) chose its cut and starting positions, from which r²SCAN+rVV10 relaxed it, with its middle held. A reconstruction may have been missed, and no other thickness was tried.", "The values leave out spin–orbit coupling."], "structure": {"cell": {"a": 5.857, "c": 11.736}, "sites": [["Sc", "4c", 0, 0.5, 0], ["Sc", "4e", 0, 0, 0.2422], ["Sb", "2a", 0, 0, 0], ["Te", "2b", 0, 0, 0.5], ["Te", "4d", 0, 0.5, 0.25]], "relaxed_in": "r²SCAN+rVV10", "starting_structure": "a calculated one from the Alexandria database", "slab": {"atoms": 24, "thickness_A": 15.7, "surface_cell": {"a": 5.86, "b": 7.18, "gamma": 114.1}}}, "values": {"mean_surface_energy_J_per_m2": 0.78, "work_function_eV": [3.22, 3.32], "mean_tensile_surface_stress_averaged_over_directions_N_per_m": 1.0, "outer_atoms_move_out_from_slab_middle_A": [{"Sc": -0.4, "Te": 0.18}, {"Sc": -0.33, "Te": 0.17}]}, "ground_state": {"method": "r²SCAN+rVV10", "program": "dft", "energy_above_hull_meV_per_atom": 50, "magnetic_order": "none"}, "notes_on_the_results": {"notes": ["Another cut of this face gives 0.79 J/m²."]}, "run_times": {"this_property": ["The learned potential PET-OMat, first guess at the structure, which DFT may not use (8 atoms): 12 s on 4 vCPUs (AMD EPYC).", "The learned potential PET-OMat, screening and relaxations of candidate slabs, 3 runs (at most 112 atoms): from 43 s (1 face) to 2.3 min (12 faces) on 16 vCPUs, summing to 4.1 min.", "r²SCAN+rVV10 relaxation in a fixed cell (24 atoms, 49 k-points, cell with vacuum, 4 steps): 49 s on 4 vCPUs (Intel Xeon 6975P-C).", "r²SCAN+rVV10 relaxation in a fixed cell, 2 runs (cell with vacuum): 22 s (32 atoms, 28 k-points, 4 steps) and 73 s (24 atoms, 49 k-points, 5 steps) on 16 vCPUs.", "r²SCAN+rVV10 single point, 5 runs: from 51 s (8 atoms, 1,200 k-points) to 2.4 min (8 atoms, 1,150 k-points) on 4 vCPUs (Intel Xeon), summing to 8.4 min.", "r²SCAN+rVV10 single point (24 atoms, 100 k-points, cell with vacuum): 66 s on 16 vCPUs (AMD EPYC).", "r²SCAN+rVV10 relaxation in a fixed cell (48 atoms, 21 k-points, cell with vacuum, 5 steps): 79 s on 16 vCPUs (AMD EPYC).", "r²SCAN+rVV10 single point, 2 runs: 51 s (16 atoms, 650 k-points) and 77 s (48 atoms, 50 k-points, cell with vacuum) on 16 vCPUs (AMD EPYC).", "Together these used 3.3 vCPU-hours.", "These runs were for 4 cuts of its faces together."]}}